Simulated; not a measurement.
{"formula": "Na3Bi3USe8", "space_group": "R-3m", "property": "electric field gradients and quadrupole couplings", "method": {"name": "r²SCAN+rVV10", "program": "dft", "known_error": "In our tests on 74 crystals, none a known magnet or with a U, 83 quadrupole couplings lay typically 10% from the measured ones, but small ones can be far off, and in four salts with nearly degenerate d orbitals Fe's Mössbauer splittings were mostly 1.6 to 3 times too large."}, "notes": ["The gradients are for atoms at rest. Vzz is the tensor's principal value of largest size. A coupling is the size of eQVzz/h, for the isotope's tabulated quadrupole moment Q (Stone, IAEA, INDC(NDS)-0833, 2021, and for Bi arXiv:2503.19488). A site's number counts its element's sites in the structure's order. The gradients are calculated with harder PAW data than usual, which can change the gradients at elements other than Bi by about a tenth.", "Spin–orbit coupling is left out, which can move the gradients at and beside Bi and U. In our tests it moved some heavy elements' by next to nothing, and Bi's in Bi₂Se₃ by over half.", "The remaining notes are on the crystal's structure and ground state.", "A partly filled 5f shell has several states in r²SCAN, and a calculation can end in one that is up to 0.1 eV per atom above the lowest, with another gap and another ranking of the magnetic orders.", "The ground state's moments on uranium are the spins alone, without the orbital moments that spin–orbit coupling brings. The real moments on uranium, and their order, may be quite different, or they may vanish.", "r²SCAN puts the filled 5f levels of uranium too high and the empty ones too low, so the real gap may be much wider than r²SCAN's.", "The ground state's band edges weren't searched for again with spin–orbit coupling, so its gap with that may be too wide. The ground state's two gaps alone don't show whether spin–orbit coupling has inverted the bands.", "With spin–orbit coupling a gap in r²SCAN+rVV10 is usually too narrow, unless the bands are inverted, so it needn't be nearer the real one than the gap without.", "r²SCAN+rVV10 can choose the wrong magnetic order, or give one to a crystal that really has none."], "caution": "Some of these results are doubtful; see the notes after them.", "structure": {"cell": {"a": 8.36, "c": 20.846}, "sites": [["Na", "9d", 0.5, 0, 0.5], ["Bi", "9e", 0.5, 0, 0], ["U", "3a", 0, 0, 0], ["Se", "6c", 0, 0, 0.2522], ["Se", "18h", 0.1622, 0.8378, 0.078]], "relaxed_in": "r²SCAN+rVV10", "starting_structure": "a calculated one from the Alexandria database"}, "values": {"sites": {"Na": {"Vzz_1e21_V_per_m2": -0.104, "asymmetry": 0.9, "isotope": "23Na", "quadrupole_coupling_size_MHz": 0.262, "highest_NQR_line_MHz": 0.148}, "Bi": {"Vzz_1e21_V_per_m2": -6.11, "asymmetry": 0.94, "isotope": "209Bi", "quadrupole_coupling_size_MHz": 62.4, "highest_NQR_line_MHz": 9.62}, "U": {"Vzz_1e21_V_per_m2": null}, "Se1": {"Vzz_1e21_V_per_m2": 0.195, "asymmetry": 0.84}, "Se2": {"Vzz_1e21_V_per_m2": -15.8, "asymmetry": 0.0}}}, "ground_state": {"method": "r²SCAN+rVV10", "program": "dft", "energy_above_hull_meV_per_atom": 16, "magnetic_order": "antiferromagnetic"}, "notes_on_the_results": {"notes": ["In 10²¹ V/m², Vzz comes out as −6.73 (asymmetry 0.46) at U. That isn't given as a value, since the f shell may be partly filled, and this calculation can't be relied on for which of its orbitals are filled.", "By Löwdin's projections, Bi's p orbital along the axis of Vzz holds 0.76 electrons, and the two across it 0.73 each on average. These counts move charge from anions to cations, so they compare only between sites with like neighbours, and to about 0.03 electron. In our tests an imbalance of under 0.2 electron followed the gradient poorly.", "The gradients are those of the magnetic state, whose order, uneven filling of the orbitals or slight distortion can give a site a gradient or an asymmetry that the structure's symmetry forbids. Where it makes a site's atoms differ, the largest is given. Vzz runs from −6.11 to +4.28 at Bi. An NQR line leaves out the hyperfine field of that order, which would split it.", "Where the asymmetry is near 1, Vzz's sign and axis say little.", "The remaining notes are on the crystal's structure and ground state.", "In its magnetic order, a distortion strains the crystal by up to 0.3%, which is averaged out in the structure that is given."]}, "run_times": {"this_property": ["r²SCAN+rVV10 single point with electric field gradients, with its SCF unconverged (30 atoms, 60 k-points, spin-polarised, 800 eV cutoff): 78 min on 16 vCPUs (Intel Xeon).", "r²SCAN+rVV10 single point with electric field gradients (30 atoms, 60 k-points, spin-polarised, 800 eV cutoff): 49 min on 16 vCPUs (Intel Xeon).", "r²SCAN+rVV10 single point (30 atoms, 60 k-points, spin-polarised): 6.7 min on 16 vCPUs (Intel Xeon).", "Together these used 36 vCPU-hours."]}}